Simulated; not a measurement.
{"formula": "ThMoB4", "space_group": "Cmmm", "property": "magnetic moments under pressure", "method": {"name": "r²SCAN, from cells of slightly less and more volume with the shape and atoms relaxed, at 0 K", "program": "dft", "known_error": "In our tests of r²SCAN on three strongly magnetic metals, the net moment's fall with pressure was within 12% of the measured one in two of them, but three times too small in YFe₂, and in 29 crystals whose d ln m/d ln V was 1 or more, another meta-GGA found no magnetic order in half, and typically differed by a factor of two in the rest."}, "notes": ["The values leave out spin–orbit coupling."], "caution": "The crystal's structure or ground state is in some doubt; see the notes after the results.", "structure": {"cell": {"a": 7.496, "b": 9.621, "c": 3.79}, "sites": [["Th", "4i", 0, 0.1981, 0], ["Mo", "4g", 0.3291, 0, 0], ["B", "4h", 0.1299, 0, 0.5], ["B", "4j", 0, 0.4103, 0.5], ["B", "8q", 0.2206, 0.3442, 0.5]], "relaxed_in": "r²SCAN", "starting_structure": "a measured one from the Crystallography Open Database"}, "values": {"log_moment_slope_with_log_volume": 3.27, "hydrostatic_bulk_modulus_GPa": 225}, "ground_state": {"method": "r²SCAN", "program": "dft", "energy_above_hull_meV_per_atom": 0, "magnetic_order": "ferromagnetic", "kind_of_order_is_decided_in_this_method": false}, "notes_on_the_results": {"notes": ["With 2% less and more volume (steps of 0.02 in ln V), and the shape and atoms relaxed, in the same magnetic order, the pressure changes by +4.68 and −4.33 GPa, which is a bulk modulus of 225 GPa. Each 1% of volume changes a by 0.33%, b by 0.33% and c by 0.33%.", "The integral of the spin density's size, which is 0.06 μB per atom, changes by −7.04% when squeezed and by +6.02% when stretched, so d ln m/d ln V is 3.27. The net moment changes by −0.021 and +0.018 μB per formula unit.", "The remaining notes are on the crystal's structure and ground state.", "The magnetic order is undecided, since the lowest states are too close to rank with confidence. DFT often gives a metal weak moments that the real one lacks, so this one's may not be real."]}, "run_times": {"this_property": ["r²SCAN relaxation in a fixed cell, 6 runs (12 atoms, 640 k-points, spin-polarised): from 24 s to 38 s (both of those: 4 steps) on 16 vCPUs (AMD EPYC), summing to 3.0 min."]}}